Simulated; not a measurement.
{"material": "amorphous SiO₂/largely crystalline HfO₂ with an oxide layer of Ce, at 10.9×10¹⁴ cations/cm²", "family": "thinner and thicker dipole layers between amorphous silica and largely crystalline hafnia", "design": {"dopant": "Ce", "codopant": null, "share": 50, "cations": 12}, "added_cations_1e14_per_cm2": {"Ce": 10.88}, "method": "Learned potentials made this structure. NEP89 quenched the two films, and PET-MAD relaxed them, and then, with every mass set to 25 u, melted the middle of the stack at 5000 K, held it at 3200 K for 4.5 ps, cooled it to 1400 K in 9 ps and then to 100 K, and relaxed it. r²SCAN at 500 eV (PAW, Γ point, dipole correction) then relaxed it for up to 12 steps, towards 0.12 eV/Å. Atoms tagged 0 stayed where the potentials put them, and those tagged 2 moved as one body. The undoped stacks' and crystalline oxides' values were calculated beforehand in the DFT code, with the same PAW files. A threshold shift is the vacuum step of a blank, which is the same stack with a layer of HfO₂, less this stack's. The blank's layer has as many cations as this one. What HSE06 adds to the blank is taken from a blank with eight. No cell was tested for whether bonds still join the silica to the hafnia.", "check_against_measurements": "At this dose the method failed its check. With La, Al and Y, mean shifts from the blank were 0.37 V off, where predicting no shift gives 0.29, though the three came out in the measured order. From the stack with no layer, which wasn't the check's zero, they were 0.20 V off. The measured values were interpolated or scaled from other doses, and the other elements and quantities are unchecked at this one. No measured shift was compared for Ce.", "limits": "There is no silicon channel, gate metal or fixed charge, and the layer was put at the interface by hand. The potentials have no explicit long-range electrostatics. PET-MAD's energies favour large dipoles more than r²SCAN's do, so it probably exaggerates differences between layers. The slab's free faces can set its gap. The melt's height is fixed by an assumed volume for each oxide, which the added thickness mostly repeats.", "note": "This is one small glass. Its step scatters from glass to glass by 0.6 to 1.2 V, depending on the layer, so only the mean of many is a prediction. A state's shares are as the DFT code divides it among the atoms, and another division would give other shares.", "zero_of_the_shifts": "The blank only adds HfO₂ to HfO₂, which should shift nothing, yet its vacuum step lies 0.41 ± 0.05 V from that of the stack with no layer, for an unknown cause. So the zero of these shifts is unsure by about that much, and those from the blank were mostly more negative than the measured ones.", "threshold_shift_of_all_cells_V": {"mean": -0.742, "standard_error": 0.063, "cells": 125, "mean_from_the_stack_with_no_layer": -0.341}, "r2SCAN": {"vacuum_step_hafnia_less_silica_eV": -1.152, "slab_gap_eV": 1.417, "highest_filled_state_shares": {"O": 0.95, "Si": 0.0, "Hf": 0.05, "Ce": 0.0}, "lowest_empty_state_shares": {"O": 0.04, "Si": 0.0, "Hf": 0.0, "Ce": 0.96}, "threshold_shift_V": -1.127, "largest_force_left_eV_per_angstrom": 0.112, "dopants": {"Ce": {"effective_coordination_number": 4.88, "oxygen_bond_angstrom": 2.227, "share_of_its_oxygens_on_Si": 0.4, "share_of_its_oxygens_on_Hf": 0.43}}, "Si_O_Si_bridges": 39, "oxygens_on_one_Si": 18, "O_O_bonds": 0}, "structure_from_the_learned_potentials": {"cell_angstrom": [10.5, 10.5, 31.0], "elements": "O O O Si O O Si O O Si Si Si O O Si Si O Si O Si O Si Si Si O O Si O Si O O O Si Si O O Si O O Si O O Si O O O O O O O O O O Si O Si Si O O Si O O O O O O O O Si O O O O Hf Hf O O O O O O O O Hf Hf O O Hf O O O Hf O O O O Hf Hf O O O O Hf O Hf O O O Hf O Hf Hf O O O O O Hf Hf Hf O O O Hf Hf O O Hf O Hf O O O Hf O Hf O O O O Hf O Hf O O O Ce O O Ce O O O Ce Ce O Ce O O O Ce O O O O O Ce O O O Ce Ce O Ce O O Ce O O Ce", "tags": "011011110011110001000010000011011101011110111101000011001110011110001010212112212221211212111111112222111222212212111221122122111222221121122211111111111111111111111111111111111111", "positions_angstrom": [[9.99, 1.163, 5.348], [3.237, 8.134, 16.518], [10.218, 1.753, 16.24], [6.334, 0.602, 7.138], [10.308, 8.318, 9.305], [5.93, 6.924, 16.329], [8.338, 2.251, 10.653], [5.176, 4.943, 12.028], [8.33, 4.993, 7.841], [7.31, 4.896, 9.105], [0.432, 1.893, 9.252], [3.685, 7.659, 9.246], [4.541, 0.542, 9.66], [0.769, 3.245, 10.085], [10.016, 8.405, 7.729], [2.273, 7.023, 6.958], [2.165, 5.665, 6.06], [2.637, 9.392, 17.366], [5.89, 4.426, 8.424], [10.462, 2.546, 6.138], [2.137, 4.033, 8.13], [7.879, 7.685, 5.915], [9.593, 1.171, 14.821], [8.198, 4.75, 6.224], [9.816, 9.944, 7.228], [5.176, 10.099, 6.586], [4.969, 8.501, 6.808], [7.59, 0.715, 6.12], [1.446, 6.712, 12.859], [7.08, 6.136, 10.065], [8.616, 7.689, 7.353], [2.978, 6.208, 12.779], [8.176, 9.109, 14.598], [10.498, 7.196, 10.462], [2.608, 6.528, 8.483], [7.927, 3.604, 9.881], [9.007, 10.452, 5.903], [9.604, 10.016, 14.686], [2.847, 4.722, 10.614], [6.149, 0.158, 9.938], [9.828, 10.365, 17.846], [3.49, 7.952, 6.364], [3.829, 5.649, 11.517], [9.147, 7.255, 11.333], [9.562, 1.38, 10.007], [1.18, 7.704, 14.105], [8.546, 9.016, 5.151], [8.266, 7.557, 14.165], [6.987, 0.029, 8.503], [0.841, 7.789, 7.008], [8.214, 6.169, 5.381], [1.482, 3.083, 5.777], [4.214, 6.946, 10.573], [0.508, 0.849, 17.352], [6.249, 7.796, 6.07], [5.566, 3.624, 7.026], [1.594, 4.564, 9.599], [7.877, 0.23, 20.242], [1.733, 0.892, 9.357], [2.477, 4.132, 6.545], [10.492, 2.224, 7.72], [6.177, 9.398, 10.933], [1.171, 7.708, 11.534], [2.813, 9.013, 9.432], [7.584, 9.191, 16.118], [5.664, 2.043, 7.338], [4.088, 3.887, 6.397], [4.992, 8.235, 8.397], [2.993, 0.039, 10.001], [6.736, 4.058, 5.977], [0.498, 5.788, 9.78], [9.41, 3.754, 5.794], [3.636, 0.266, 23.835], [9.207, 0.214, 21.763], [2.224, 5.523, 24.32], [4.036, 10.073, 17.843], [2.501, 9.082, 22.123], [8.845, 2.024, 25.799], [8.847, 9.02, 25.801], [6.291, 3.921, 15.167], [1.109, 0.274, 24.034], [6.36, 3.775, 24.035], [0.787, 9.024, 25.846], [5.467, 8.817, 16.766], [10.141, 0.273, 25.427], [8.173, 1.909, 14.748], [0.212, 0.203, 20.357], [2.225, 9.023, 24.32], [5.074, 2.04, 21.952], [8.846, 5.525, 25.802], [6.201, 1.828, 18.134], [9.136, 3.768, 21.739], [7.743, 2.042, 22.181], [7.922, 7.482, 20.097], [7.784, 5.497, 22.053], [7.959, 3.547, 20.055], [3.955, 7.194, 21.698], [6.604, 1.944, 20.447], [8.888, 7.268, 23.842], [3.595, 9.021, 25.793], [8.889, 0.268, 23.844], [0.786, 2.024, 25.848], [1.275, 8.928, 20.483], [5.317, 0.325, 20.181], [1.257, 5.532, 20.383], [6.361, 0.276, 24.034], [3.635, 3.77, 23.837], [1.107, 3.773, 24.032], [4.888, 7.273, 25.421], [4.995, 9.007, 21.934], [7.476, 9.024, 24.327], [2.223, 2.024, 24.319], [7.728, 9.001, 22.189], [6.034, 2.023, 25.848], [2.56, 7.154, 20.282], [7.91, 5.291, 17.993], [1.362, 5.091, 15.165], [4.888, 0.272, 25.42], [10.141, 3.772, 25.426], [1.208, 2.004, 20.548], [2.497, 2.028, 22.212], [1.11, 7.272, 24.034], [6.362, 7.275, 24.036], [3.91, 3.747, 21.694], [4.888, 3.773, 25.421], [6.035, 5.523, 25.849], [5.328, 7.296, 20.097], [6.456, 9.063, 20.485], [2.986, 9.951, 14.13], [7.475, 2.024, 24.326], [3.593, 2.021, 25.79], [3.595, 5.524, 25.791], [0.788, 5.522, 25.846], [10.14, 7.272, 25.426], [2.72, 0.54, 20.136], [9.159, 7.262, 21.713], [3.637, 7.269, 23.835], [0.012, 3.741, 20.143], [10.253, 2.039, 22.001], [8.886, 3.772, 23.844], [7.476, 5.524, 24.328], [6.035, 9.025, 25.848], [3.932, 0.299, 21.751], [10.316, 5.522, 21.864], [5.37, 10.272, 15.391], [0.451, 5.443, 12.641], [7.564, 5.858, 15.674], [0.776, 5.332, 18.241], [8.008, 5.035, 13.452], [3.984, 1.828, 18.513], [6.921, 1.399, 10.711], [9.677, 7.313, 16.698], [0.21, 1.614, 13.718], [7.12, 7.35, 11.902], [1.372, 9.956, 13.22], [7.336, 9.826, 13.421], [8.821, 8.576, 18.081], [2.574, 3.685, 20.148], [5.476, 7.927, 13.089], [5.26, 3.565, 19.956], [6.549, 3.493, 12.981], [2.502, 5.438, 22.158], [5.496, 1.765, 13.578], [10.276, 8.94, 22.014], [8.621, 2.755, 12.164], [1.586, 8.833, 18.446], [1.28, 6.621, 16.301], [1.738, 0.062, 16.611], [4.091, 2.325, 16.621], [9.349, 4.508, 15.825], [6.118, 1.866, 15.905], [5.156, 10.025, 13.15], [2.862, 10.496, 11.612], [10.04, 3.969, 13.747], [0.021, 7.319, 20.094], [1.054, 1.964, 18.395], [6.544, 5.491, 20.04], [6.6, 9.008, 18.404], [5.04, 5.444, 21.795], [9.617, 3.995, 18.01]]}, "structure_after_r2SCAN": {"cell_angstrom": [10.5, 10.5, 31.0], "elements": "O O O Si O O Si O O Si Si Si O O Si Si O Si O Si O Si Si Si O O Si O Si O O O Si Si O O Si O O Si O O Si O O O O O O O O O O Si O Si Si O O Si O O O O O O O O Si O O O O Hf Hf O O O O O O O O Hf Hf O O Hf O O O Hf O O O O Hf Hf O O O O Hf O Hf O O O Hf O Hf Hf O O O O O Hf Hf Hf O O O Hf Hf O O Hf O Hf O O O Hf O Hf O O O O Hf O Hf O O O Ce O O Ce O O O Ce Ce O Ce O O O Ce O O O O O Ce O O O Ce Ce O Ce O O Ce O O Ce", "tags": "011011110011110001000010000011011101011110111101000011001110011110001010212112212221211212111111112222111222212212111221122122111222221121122211111111111111111111111111111111111111", "positions_angstrom": [[9.99, 1.163, 5.348], [2.975, 7.439, 16.335], [10.315, 1.394, 16.052], [6.334, 0.602, 7.138], [10.322, 8.289, 9.31], [5.761, 6.508, 15.999], [8.299, 2.196, 10.596], [5.183, 4.828, 11.974], [8.33, 4.993, 7.841], [7.31, 4.896, 9.105], [0.411, 1.847, 9.239], [3.688, 7.625, 9.245], [4.488, 0.509, 9.723], [0.76, 3.185, 10.087], [10.016, 8.405, 7.729], [2.273, 7.023, 6.958], [2.165, 5.665, 6.06], [2.371, 8.691, 17.151], [5.89, 4.426, 8.424], [10.462, 2.546, 6.138], [2.137, 4.033, 8.13], [7.879, 7.685, 5.915], [9.515, 0.814, 14.699], [8.198, 4.75, 6.224], [9.816, 9.944, 7.228], [5.176, 10.099, 6.586], [4.969, 8.501, 6.808], [7.59, 0.715, 6.12], [1.378, 6.424, 12.816], [7.078, 6.154, 10.025], [8.616, 7.689, 7.353], [2.946, 6.038, 12.773], [8.048, 8.774, 14.547], [10.495, 7.124, 10.433], [2.608, 6.528, 8.483], [7.915, 3.616, 9.932], [9.007, 10.452, 5.903], [9.48, 9.656, 14.664], [2.852, 4.655, 10.579], [6.103, 0.127, 9.916], [9.58, 10.092, 17.611], [3.49, 7.952, 6.364], [3.838, 5.568, 11.494], [9.173, 7.206, 11.334], [9.508, 1.336, 9.93], [0.952, 7.308, 14.102], [8.546, 9.016, 5.151], [8.157, 7.228, 14.106], [6.987, 0.029, 8.503], [0.841, 7.789, 7.008], [8.214, 6.169, 5.381], [1.482, 3.083, 5.777], [4.209, 6.881, 10.565], [0.431, 0.296, 17.11], [6.249, 7.796, 6.07], [5.566, 3.624, 7.026], [1.58, 4.509, 9.593], [7.75, -0.684, 19.981], [1.701, 0.837, 9.366], [2.477, 4.132, 6.545], [10.492, 2.224, 7.72], [6.16, 9.348, 10.88], [1.18, 7.538, 11.547], [2.806, 8.964, 9.477], [7.406, 8.825, 16.048], [5.664, 2.043, 7.338], [4.088, 3.887, 6.397], [4.992, 8.235, 8.397], [2.939, -0.013, 10.047], [6.736, 4.058, 5.977], [0.48, 5.734, 9.715], [9.41, 3.754, 5.794], [3.457, -0.594, 23.656], [9.022, -0.626, 21.583], [2.044, 4.663, 24.141], [3.743, 9.429, 17.625], [2.328, 8.22, 21.941], [8.665, 1.164, 25.621], [8.667, 8.16, 25.622], [6.22, 3.587, 15.062], [0.929, -0.586, 23.856], [6.18, 2.915, 23.856], [0.607, 8.164, 25.668], [5.276, 8.333, 16.565], [9.961, -0.587, 25.248], [8.127, 1.593, 14.76], [0.006, -0.64, 20.134], [2.045, 8.163, 24.142], [4.895, 1.201, 21.761], [8.666, 4.665, 25.623], [6.024, 1.066, 17.982], [8.964, 2.916, 21.549], [7.571, 1.144, 21.961], [7.766, 6.694, 19.905], [7.606, 4.658, 21.848], [7.773, 2.727, 19.876], [3.765, 6.354, 21.526], [6.411, 1.102, 20.241], [8.708, 6.408, 23.664], [3.415, 8.161, 25.614], [8.709, -0.592, 23.665], [0.607, 1.164, 25.669], [1.104, 8.09, 20.319], [5.171, -0.542, 20.043], [1.091, 4.706, 20.226], [6.181, -0.584, 23.856], [3.456, 2.91, 23.658], [0.928, 2.913, 23.853], [4.708, 6.413, 25.243], [4.82, 8.146, 21.805], [7.297, 8.164, 24.149], [2.043, 1.164, 24.141], [7.557, 8.172, 22.016], [5.855, 1.163, 25.67], [2.404, 6.335, 20.059], [7.675, 4.469, 17.816], [1.269, 4.611, 14.869], [4.708, -0.588, 25.242], [9.961, 2.912, 25.247], [1.046, 1.15, 20.395], [2.317, 1.184, 22.036], [0.93, 6.412, 23.855], [6.182, 6.415, 23.858], [3.75, 2.911, 21.541], [4.708, 2.913, 25.242], [5.855, 4.663, 25.67], [5.149, 6.458, 19.942], [6.253, 8.188, 20.356], [2.938, 9.36, 14.02], [7.295, 1.164, 24.148], [3.414, 1.161, 25.612], [3.416, 4.664, 25.613], [0.608, 4.662, 25.668], [9.961, 6.412, 25.247], [2.552, -0.308, 19.994], [8.988, 6.424, 21.534], [3.458, 6.409, 23.657], [-0.157, 2.895, 19.917], [10.082, 1.196, 21.814], [8.706, 2.912, 23.665], [7.296, 4.664, 24.15], [5.855, 8.165, 25.669], [3.77, -0.554, 21.59], [10.135, 4.65, 21.687], [5.222, 9.915, 15.298], [0.417, 5.174, 12.448], [7.504, 5.481, 15.605], [0.632, 4.607, 18.073], [8.041, 4.677, 13.499], [3.726, 1.159, 18.376], [6.856, 1.391, 10.672], [9.388, 6.842, 16.736], [0.099, 1.163, 13.539], [7.098, 7.357, 11.835], [1.267, 9.564, 13.216], [7.27, 9.498, 13.334], [8.587, 8.288, 18.035], [2.428, 2.826, 19.978], [5.327, 7.768, 12.957], [5.08, 2.728, 19.804], [6.461, 3.264, 12.921], [2.33, 4.61, 21.964], [5.422, 1.485, 13.53], [10.106, 8.116, 21.827], [8.598, 2.547, 12.143], [1.289, 8.146, 18.225], [0.943, 6.018, 16.212], [1.469, -0.682, 16.307], [3.931, 1.891, 16.561], [9.424, 4.205, 15.785], [5.964, 1.477, 15.81], [4.989, 9.806, 13.043], [2.758, 10.406, 11.656], [10.035, 3.677, 13.615], [-0.11, 6.462, 19.977], [1.186, 1.175, 18.223], [6.385, 4.663, 19.884], [6.351, 8.243, 18.242], [4.87, 4.608, 21.625], [9.44, 3.314, 17.809]]}, "run_times": ["melt and quench of 2 cells with the learned potential PET-MAD, 64 runs (180 atoms): 2,544 to 5,465 s each on 4 vCPUs (AMD EPYC, Intel Xeon).", "r²SCAN relaxation, 127 runs (180 atoms): 558 to 12,392 s each on 16 vCPUs (AMD EPYC, Intel Xeon).", "HSE06 single point, 4 runs (180 atoms): 775 to 987 s each on 16 vCPUs (AMD EPYC, Intel Xeon)."]}